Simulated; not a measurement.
{"formula": "Ba2SrCaSb2O", "space_group": "Immm", "property": "band gap under pressure", "method": {"name": "r²SCAN+rVV10, from cells of slightly less and more volume with the shape and atoms relaxed, at 0 K", "program": "dft", "known_error": "In our tests of r²SCAN on nine mostly stiff crystals without moments, the gap's dE/d ln V was on average 1.0 eV from the measured one and its dE/dP 7 meV per GPa, though a soft crystal's error per GPa can be many times that."}, "notes": ["The slopes leave out spin–orbit coupling, which can change them.", "The remaining notes are on the crystal's structure and ground state.", "Without spin–orbit coupling, a narrow gap in r²SCAN+rVV10 of a compound of Sb, Te, Hg or Tl can be too wide as well as too narrow.", "With spin–orbit coupling a gap in r²SCAN+rVV10 is usually too narrow, so it needn't be nearer the real one than the gap without."], "values": {"gap_slope_with_pressure_meV_per_GPa": -57.9, "gap_slope_with_log_volume_eV": 2.56, "least_direct_gap_slope_with_log_volume_eV": 2.56, "hydrostatic_bulk_modulus_GPa": 44.1}, "structure": {"cell": {"a": 4.924, "b": 5.021, "c": 17.775}, "sites": [["Ba", "4i", 0, 0, 0.3338], ["Sr", "2b", 0, 0.5, 0.5], ["Ca", "2d", 0.5, 0, 0.5], ["Sb", "4i", 0, 0, 0.1302], ["O", "2c", 0.5, 0.5, 0]], "relaxed_in": "r²SCAN+rVV10", "starting_structure": "a calculated one from the Open Quantum Materials Database"}, "ground_state": {"method": "r²SCAN+rVV10", "program": "dft", "energy_above_hull_meV_per_atom": 9, "band_gap_eV": 0.64, "band_gap_with_spin_orbit_eV": 0.52, "magnetic_order": "none"}, "notes_on_the_results": {"notes": ["With 2% less and more volume (steps of 0.02 in ln V), and the shape and atoms relaxed, the pressure changes by +0.92 and −0.84 GPa, which is a bulk modulus of 44.1 GPa. Each 1% of volume changes a by 0.31%, b by 0.29% and c by 0.40%.", "The r²SCAN+rVV10 gap changes by −52 meV when squeezed and by +50 meV when stretched, so dE/d ln V is 2.56 eV and dE/dP is −57.9 meV per GPa.", "The gap stays direct, so the least direct gap has nearly the same slope."]}, "run_times": {"this_property": ["r²SCAN+rVV10 relaxation in a fixed cell, 6 runs (7 atoms, 240 k-points): from 8 s (1 step) to 14 s (4 steps) on 16 vCPUs (AMD EPYC), summing to 69 s.", "r²SCAN+rVV10 single point with band energies, 3 runs (7 atoms, 100 k-points, bands at 45 k-points): 15 s each on 4 vCPUs (AMD EPYC), summing to 45 s.", "Together these used 21 vCPU-minutes."]}}